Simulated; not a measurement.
{"formula": "Sr3(PO4)2", "space_group": "R-3m", "property": "point defect", "of": {"defect": "Cl on O's site", "site": ["O", "6c", 0, 0, 0.3294]}, "method": {"name": "r²SCAN supercell at one k-point, searched from several starting structures in PBEsol, relaxed in VASP, given its energies by single points in our DFT code, corrected for its size, and set against HSE06's band edges", "program": "VASP 6.6.1 for the supercells' structures, with our DFT code for their energies, our DFT code for the band edges and the permittivity, and pydefect 0.10.1 for the correction", "known_error": "Twenty donors' levels were 0.15 eV from measured ones on average, but the seven deeper than 0.1 eV were 0.4 off and the worst 1.4; formation energies were 0.5 eV off for Schottky and Frenkel pairs, nearly all in halides, and a like calculation of neutral oxygen vacancies was 0.8 eV off. All those tests but the oxygen vacancies' had VASP's energies for the supercells, and not our DFT code's. The cells weren't relaxed again in our DFT code, which would usually change the energies only slightly. A capture's relaxation and emission peak are more sensitive to that."}, "notes": ["Charges from +1 to −1 were calculated, in a supercell of 78 atoms whose images lie 10.6 Å apart. There, at one mean-value k-point, away from Γ, VASP relaxed twelve defect structures with PBEsol, and then, with r²SCAN, the best at each charge that the defect held. A relaxation stops, often at its first step in the second functional, once it is predicted to gain under 4 meV more in the first or 8 meV in the second, and that gain is counted. One that runs out of steps may have up to 50 meV left. The size correction (after Kumagai and Oba) uses a static permittivity of 8.3 to 19.8 by axis. Of two sites it is on the one that is lowest at a charge of +1, by 0.30 eV in PBEsol. Its other charges were started only there, and on another site its levels may differ.", "The remaining notes are on the crystal's structure and ground state.", "The gap in r²SCAN is typically 20 to 30% too narrow, by our tests."], "caution": "Some of these results are doubtful; see the notes after them.", "values": {"host_band_gap_eV": 7.44, "stable_charges": [1, -1], "transition_levels": [{"charges": "+1/-1", "above_valence_band_eV": 4.73, "below_conduction_band_eV": 2.71}], "formation_energy_with_fermi_level_at_valence_band_top_eV": {"+1": -0.65, "0": 4.28, "-1": 8.81}, "formation_energy_with_fermi_level_in_mid_gap_eV": 3.07, "growth_for_these_energies": {"favours_the_defect": "most", "chemical_potentials_from_elements_at_0_K_eV": {"Cl": -2.68, "O": -3.51}, "in_equilibrium_with": ["elemental P", "solid Sr₂P₂O₇ from the Materials Project", "solid Sr₅(PO₄)₃Cl from the Materials Project"]}}, "structure": {"cell": {"a": 5.391, "c": 19.821}, "sites": [["Sr", "3a", 0, 0, 0], ["Sr", "6c", 0, 0, 0.2066], ["P", "6c", 0, 0, 0.4067], ["O", "6c", 0, 0, 0.3294], ["O", "18h", 0.156, 0.844, 0.5668]], "relaxed_in": "r²SCAN", "starting_structure": "a measured one from the Crystallography Open Database"}, "ground_state": {"method": "r²SCAN", "program": "our DFT code", "energy_above_hull_meV_per_atom": 0, "magnetic_order": "none"}, "notes_on_the_results": {"notes": ["Aligned by the mean electrostatic potential, HSE06's valence-band top lies 0.83 eV below r²SCAN's, and its conduction-band bottom 0.17 eV above r²SCAN's, whose gap is 6.44 eV with the supercell's settings. Unless it is said below, a deep level stays put while those edges move, so its depth changes by that edge's shift.", "The formation energies and levels are from single points in our DFT code with r²SCAN, at the same k-point, on the structures that VASP relaxed: the perfect cell's and the defect's at charges of +1, 0 and −1. The elements' energies are our DFT code's too, as the chemical potentials are. The structures, the spins, the orbitals that decide which states count and the relaxation that follows a capture are VASP's. So are r²SCAN's own gap and band edges above, and the energy by which the perfect crystal traps a carrier, which therefore compares only roughly with the energies here.", "The level (+1/−1) takes more than one electron at once (negative U), and there the charge 0 lies 0.20 eV higher.", "At a charge of +1, it has 1 P at 2.06 Å and 1 Sr at 2.64 Å, where O had 1 P at 1.53 Å and 1 Sr at 2.44 Å. At a charge of −1, it has 4 Sr at 2.63 to 2.98 Å, 6 O at 2.87 to 3.10 Å and 1 P at 2.97 Å, where O had 1 P at 1.53 Å, 4 Sr at 2.44 to 3.11 Å and 6 O at 2.52 to 3.12 Å, and one P atom has moved 1.3 Å away from the defect's site.", "Cl₂ and O₂ are taken as no richer than at 1000 K and 1 bar, and all else is at 0 K. With the Fermi level less than 0.65 eV above the valence-band top its energy is below zero, so it would form until it had pushed the Fermi level back. The supercell's shape and volume were held, and the strain around this Cl reaches its images, so the formation energies may be too high or too low.", "Only the nearest neighbours are listed, so longer bonds may be left out. HSE06 often makes so wide a gap too narrow, by a few tenths of an eV or, in the widest, by over 2 eV, so levels may lie further from one edge or both than is given, and one just inside the true gap may be missed. The edges' error also passes into the formation energies of charged states, and of those with a shallow or localised carrier.", "At one or more charges, the potentials at the distant atoms, on which the correction for the supercell's size is aligned, disagree among themselves. So that correction is unusually uncertain there, and the values that it's likeliest to spoil aren't given."]}, "run_times": {"this_property": ["Our DFT code, r²SCAN single point, 5 runs: from 6 s (13 atoms, 108 k-points) to 32 s (78 atoms, 1 k-point, spin-polarised) on 4 vCPUs, summing to 93 s.", "Our DFT code, HSE06 single point with band energies (13 atoms, 36 k-points, bands at 3 k-points): 30 s on 16 vCPUs (AMD EPYC).", "Our DFT code, r²SCAN single point with band energies (13 atoms, 128 k-points, bands at 4 k-points): 10 s on 4 vCPUs (AMD EPYC).", "Our DFT code, r²SCAN DFPT Γ-point phonons, permittivity and Born charges with their ground state (13 atoms, 108 k-points, further k-points of its own for the field's response): 18 s on 16 vCPUs (AMD EPYC).", "pydefect, finite-size charge corrections, 12 runs: 2 to 3 s each on 4 vCPUs (AMD EPYC), summing to 27 s.", "Its runs, timed or not, include those on the perfect crystal, and any on an element, but not those behind its hull of competing phases."]}}